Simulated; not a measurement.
{"formula": "Li4CuTeO6", "space_group": "C2", "property": "magnetic ground state among collinear orders", "method": {"name": "r²SCAN", "program": "dft", "known_error": "On insulators without a U in our tests, it told rightly whether a magnet has a net moment or is an antiferromagnet in 124 of 135, missed measured ordered moments by 0.4 μB on average, and gave an order to 9 of 22 that really have none. Its competing phases and elements may have used any of our builds. Put on one zero, their energies agreed within 0.13 meV per atom in nine of ten, but about one magnetic run in fifty ended in another state."}, "notes": ["The moments are spins alone, and a site's is that within a sphere whose radius is about 0.4 of its atom's shortest bond.", "A label such as O1 counts that element's sites, in the structure's order.", "The values with spin–orbit coupling rest on a further run, with no atom moved and the spins started along c. All the others leave it out."], "caution": "Some of these results are doubtful; see the notes after them.", "values": {"magnetic_order": "antiferromagnetic", "kind_of_order_is_decided_in_this_method": true, "net_moment_μB_per_formula_unit": 0.0, "site_moments_μB": {"Cu": [0.67, -0.67], "O1": [0.08, -0.08], "O3": [0.07, -0.07]}, "with_spin_orbit": {"sizes_of_spin_moments_μB": {"Cu": 0.67}}, "without_it_on_the_same_k_points": {"sizes_of_spin_moments_μB": {"Cu": 0.67}}, "list_of_orders": [{"order": "the ground state's order (spins opposed in none of the Cu–Cu pairs at 5.10 Å and all at 5.25 Å)", "energy_meV_per_magnetic_atom": -1.1}, {"order": "spins opposed in half of the Cu–Cu pairs at 5.10 Å and none at 5.25 Å", "energy_meV_per_magnetic_atom": -1.0}, {"order": "spins opposed in all of the Cu–Cu pairs at 5.10 Å and all at 5.25 Å", "energy_meV_per_magnetic_atom": -0.7}, {"order": "spins opposed in half of the Cu–Cu pairs at 5.10 Å and all at 5.25 Å", "energy_meV_per_magnetic_atom": 0.0}, {"order": "parallel spins", "energy_meV_per_magnetic_atom": 0}]}, "structure": {"cell": {"a": 5.368, "b": 8.675, "c": 5.254, "beta": 114.04}, "sites": [["Li", "2a", 0, 0, 0], ["Li", "2a", 0, 0.322, 0], ["Li", "2a", 0, 0.6504, 0], ["Li", "2b", 0, 0.4848, 0.5], ["Cu", "2b", 0, 0.1541, 0.5], ["Te", "2b", 0, 0.8161, 0.5], ["O", "4c", 0.2207, 0.9805, 0.7371], ["O", "4c", 0.2254, 0.6663, 0.7548], ["O", "4c", 0.2316, 0.8163, 0.295]], "relaxed_in": "r²SCAN", "starting_structure": "a calculated one from the Open Quantum Materials Database"}, "ground_state": {"method": "r²SCAN", "program": "dft", "energy_above_hull_meV_per_atom": 9}, "notes_on_the_results": {"notes": ["By their coarse meshes of k-points, the list's energies can be several meV off.", "Spins are parallel out to 5.10 Å, and opposed in all of the Cu–Cu pairs at 5.25 Å and in none at 5.37 Å. The spins form alternating (001) layers, 4.8 Å apart.", "This is the lowest state found from seven collinear starts. The list's distances and energies, per Cu, are from rougher runs with fewer k-points, on the structure relaxed from parallel spins. With the full k-points, and relaxed only where that promised a gain, this state lies 1.1 meV per Cu below parallel spins. Relaxing this order promised next to no gain, so its structure is the one to which the parallel start relaxed. The list leaves out further states, from +0.4 up.", "Without a U, the gap in r²SCAN of a compound with moments on an open d shell can be several times too narrow."]}}